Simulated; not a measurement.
{"formula": "Gd2PtAl4Ge2", "space_group": "I4/mmm", "property": "electric field gradients and quadrupole couplings", "method": {"name": "r²SCAN", "program": "dft", "known_error": "These runs use the DFT code's usual PAW data, as the ground state did."}, "notes": ["The gradients are for atoms at rest. Vzz is the tensor's principal value of largest size. A coupling is the size of eQVzz/h, for the isotope's tabulated quadrupole moment Q (Stone, IAEA, INDC(NDS)-0833, 2021).", "Spin–orbit coupling is left out, which can move the gradients at and beside Gd and Pt. In our tests it moved some heavy elements' by next to nothing, and Bi's in Bi₂Se₃ by over half.", "The gradient at Gd is less sure than the known error says: in our tests on three metals, Gd's was 0.4 to 1.6 times the measured one.", "We haven't compared a gradient at Pt with measurement, so the known error doesn't cover it.", "The gradients are those of the magnetic state, whose order, uneven filling of the orbitals or slight distortion can give a site a gradient or an asymmetry that the structure's symmetry forbids. Where it makes a site's atoms differ, the largest is given. An NQR line leaves out the hyperfine field of that order, which would split it.", "The remaining notes are on the crystal's structure and ground state.", "r²SCAN can choose the wrong magnetic order in a metal."], "caution": "Some of these results are doubtful; see the notes after them.", "structure": {"cell": {"a": 4.232, "c": 19.574}, "sites": [["Gd", "4e", 0, 0, 0.1867], ["Pt", "2a", 0, 0, 0], ["Al", "8g", 0, 0.5, 0.0701], ["Ge", "4e", 0, 0, 0.3389]], "relaxed_in": "r²SCAN", "starting_structure": "a calculated one, made by putting other elements into a structure from the Materials Project or the Crystallography Open Database and relaxing it with the learned potential PET-OMat"}, "values": {"sites": {"Gd": {"Vzz_1e21_V_per_m2": 2.81, "asymmetry": 0.05, "isotope": "155Gd", "quadrupole_coupling_size_MHz": 86.4, "highest_NQR_line_MHz": 43.2}, "Pt": {"Vzz_1e21_V_per_m2": 13.0, "asymmetry": 0.06, "Vzz_axis": "along c"}, "Al": {"Vzz_1e21_V_per_m2": 3.76, "asymmetry": 0.67, "isotope": "27Al", "quadrupole_coupling_size_MHz": 13.3, "highest_NQR_line_MHz": 3.72}, "Ge": {"Vzz_1e21_V_per_m2": -0.52, "asymmetry": 0.08, "isotope": "73Ge", "quadrupole_coupling_size_MHz": 2.46, "highest_NQR_line_MHz": 0.41}}}, "ground_state": {"method": "r²SCAN", "program": "dft", "energy_above_hull_meV_per_atom": 0, "magnetic_order": "antiferromagnetic"}, "notes_on_the_results": {"notes": ["By Löwdin's projections in the DFT code, Pt's d orbitals hold 8.98 electrons, and dxy + dx²−y² − (dxz + dyz)/2 − dz² is 0.00, with z along the axis of Vzz. These counts move charge from anions to cations, so they compare only between sites with like neighbours, and to about 0.03 electron. A positive imbalance makes Vzz more positive, but uneven p orbitals, which aren't counted, often outweigh it.", "The gradient at Pt is what is left of large parts that cancel.", "At Gd, Al and Ge, a coarser mesh of k-points may change the gradient by up to a quarter, or by 0.04 × 10²¹ V/m² where it is small.", "The remaining notes are on the crystal's structure and ground state.", "In its magnetic order, a distortion strains the crystal by up to 0.3%, which is averaged out in the structure that is given."]}, "run_times": {"this_property": ["r²SCAN single point with electric field gradients (18 atoms, 576 k-points, spin-polarised): 66 s on 16 vCPUs (Intel Xeon).", "r²SCAN single point with electric field gradients on a coarser k-mesh as a check (18 atoms, 280 k-points, spin-polarised): 74 s on 16 vCPUs (Intel Xeon).", "r²SCAN single point (18 atoms, 288 k-points, spin-polarised): 12 min on 16 vCPUs (Intel Xeon).", "Together these used 3.8 vCPU-hours."]}}